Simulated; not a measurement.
{"formula": "LaMnSi2", "space_group": "P2_1/m", "property": "Bader charges", "method": {"name": "r²SCAN, with Bader's analysis of the density", "program": "our DFT code", "known_error": "In our tests on over 100 crystals, our DFT code's and VASP's mean charges of an element differed by 0.01 e in the median, and by about 0.3 e at most, in perchlorates, where our DFT code's match a calculation with all the electrons."}, "notes": ["Sites are numbered by element in the order of the structure's list, and are given only where an element's atoms differ by 0.05 e or more.", "A Bader charge is not an oxidation state: in a salt it's usually smaller, and in an alloy it also counts how the atoms share the space.", "Our own script averages the atoms' charges, and gives any maximum of the density on a bond between two like atoms of a non-metal or metalloid to those atoms.", "Electrons between the atoms, as in an electride, count as an atom's unless the density has a maximum there.", "The remaining notes are on the crystal's structure and ground state.", "r²SCAN can give a metal moments that are too large, or that the real one lacks, and can choose the wrong order."], "caution": "The crystal's structure or ground state is in some doubt; see the notes after the results.", "values": {"mean_charges_e": {"La": 1.41, "Mn": 0.35, "Si": -0.88}, "charges_of_unlike_sites_e": {"Si1": -0.96, "Si2": -0.8}, "mean_basin_volumes_Å3": {"La": 22.0, "Mn": 14.2, "Si": 21.0}}, "structure": {"cell": {"a": 4.648, "b": 3.965, "c": 8.611, "beta": 99.98}, "sites": [["La", "2e", 0.0644, 0.25, 0.1954], ["Mn", "2e", 0.393, 0.25, 0.6106], ["Si", "2e", 0.4701, 0.25, 0.9151], ["Si", "2e", 0.8584, 0.25, 0.5269]], "relaxed_in": "r²SCAN", "starting_structure": "a calculated one from the Alexandria database"}, "ground_state": {"method": "r²SCAN", "program": "our DFT code", "energy_above_hull_meV_per_atom": 22, "magnetic_order": "antiferromagnetic"}, "notes_on_the_results": {"notes": ["The remaining notes are on the crystal's structure and ground state.", "Another structure of this formula, a measured one (COD 1518117) in space group Cmcm, lies 21 meV per atom below the crystal."]}, "run_times": {"this_property": ["Our DFT code, r²SCAN single point with Bader charges (16 atoms, 300 k-points, spin-polarised): 47 s on 16 vCPUs (AMD EPYC)."]}}